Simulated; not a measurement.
{"formula": "La3AlS6", "space_group": "Cmc2_1", "property": "band gap under pressure", "method": {"name": "r²SCAN+rVV10, from cells of slightly less and more volume with the shape and atoms relaxed, at 0 K", "program": "dft", "known_error": "In our tests of r²SCAN on nine mostly stiff crystals without moments, the gap's dE/d ln V was on average 1.0 eV from the measured one and its dE/dP 7 meV per GPa, though a soft crystal's error per GPa can be many times that."}, "notes": ["The remaining notes are on the crystal's structure and ground state.", "The gap in r²SCAN+rVV10 is typically 20 to 30% too narrow, by our tests."], "values": {"gap_slope_with_pressure_meV_per_GPa": -25.2, "gap_slope_with_log_volume_eV": 1.61, "least_direct_gap_slope_with_log_volume_eV": 1.61, "hydrostatic_bulk_modulus_GPa": 63.9}, "structure": {"cell": {"a": 11.137, "b": 13.865, "c": 6.699}, "sites": [["La", "4a", 0, 0.1043, 0], ["La", "8b", 0.1857, 0.3983, 0.07], ["Al", "4a", 0, 0.3037, 0.6166], ["S", "4a", 0, 0.2841, 0.2827], ["S", "4a", 0, 0.4567, 0.744], ["S", "8b", 0.1596, 0.2391, 0.7747], ["S", "8b", 0.1606, 0.0219, 0.2862]], "relaxed_in": "r²SCAN+rVV10", "starting_structure": "a calculated one from the Open Quantum Materials Database"}, "ground_state": {"method": "r²SCAN+rVV10", "program": "dft", "energy_above_hull_meV_per_atom": 18, "band_gap_eV": 2.51, "magnetic_order": "none"}, "notes_on_the_results": {"notes": ["With 2% less and more volume (steps of 0.02 in ln V), and the shape and atoms relaxed, the pressure changes by +1.33 and −1.22 GPa, which is a bulk modulus of 63.9 GPa. Each 1% of volume changes a by 0.32%, b by 0.41% and c by 0.27%.", "The r²SCAN+rVV10 gap changes by −32 meV when squeezed and by +33 meV when stretched, so dE/d ln V is 1.61 eV and dE/dP is −25.2 meV per GPa.", "The gap stays direct, so the least direct gap has nearly the same slope."]}, "run_times": {"this_property": ["r²SCAN+rVV10 relaxation in a fixed cell, 6 runs (20 atoms, 90 k-points): from 35 s (3 steps) to 96 s (5 steps) on 16 vCPUs (AMD EPYC), summing to 5.3 min.", "r²SCAN+rVV10 single point with band energies, 3 runs (20 atoms, 16 k-points, bands at 26 k-points): 15 to 21 s each on 16 vCPUs (AMD EPYC), summing to 52 s.", "Together these used 99 vCPU-minutes."]}}